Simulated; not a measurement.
{"formula": "C11H8N2S", "space_group": "P2_1", "property": "spin–orbit splittings at the band edges", "method": {"name": "r²SCAN with spin–orbit coupling", "program": "dft", "known_error": "In our tests on 11 semiconductors with no atom heavier than tellurium, r²SCAN's split-off energies were typically 5% under the measured ones (in Carrier and Wei, arXiv:cond-mat/0403409), while its gaps are usually too narrow, and its spin splittings have had only one test against measurement (Sakano et al., arXiv:1205.3005)."}, "notes": ["The bands, and so the gap, were made self-consistent with spin–orbit coupling, with no atom moved.", "The remaining notes are on the crystal's structure and ground state.", "In a crystal of molecules, the gap in r²SCAN+rVV10 was typically 35 to 45% narrower than by G₀W₀ in our tests."], "values": {"r²SCAN_gap_without_the_coupling_eV": 2.99, "r²SCAN_gap_with_the_coupling_eV": 2.99, "valence_top_at": "Γ", "conduction_bottom_at": "Γ", "valence_spin_splitting_meV": 0, "valence_spin_splitting_coefficient_α_eV_Å": "under 0.05", "conduction_spin_splitting_meV": 0, "conduction_spin_splitting_coefficient_α_eV_Å": "under 0.05"}, "structure": {"cell": {"a": 6.413, "b": 7.045, "c": 10.271, "beta": 105.92}, "sites": [["C", "2a", 0.0027, 0, 0.0021], ["C", "2a", 0.0059, 0.9775, 0.698], ["C", "2a", 0.0449, 0.9829, 0.1411], ["C", "2a", 0.1647, 0.9386, 0.9452], ["C", "2a", 0.2084, 0.4303, 0.3247], ["C", "2a", 0.2213, 0.6106, 0.5159], ["C", "2a", 0.2429, 0.9092, 0.2214], ["C", "2a", 0.338, 0.5083, 0.447], ["C", "2a", 0.366, 0.8678, 0.0239], ["C", "2a", 0.4052, 0.8531, 0.1648], ["C", "2a", 0.4827, 0.827, 0.928], ["H", "2a", 0.0774, 0.5273, 0.8102], ["H", "2a", 0.1481, 0.5583, 0.0596], ["H", "2a", 0.27, 0.343, 0.2571], ["H", "2a", 0.2659, 0.8949, 0.3293], ["H", "2a", 0.2786, 0.682, 0.6125], ["H", "2a", 0.3559, 0.2694, 0.0544], ["H", "2a", 0.4424, 0.298, 0.7724], ["H", "2a", 0.5116, 0.4882, 0.4823], ["N", "2a", 0.1729, 0.9345, 0.8131], ["N", "2a", 0.3676, 0.8664, 0.8034], ["S", "2a", 0.0491, 0.1177, 0.5697]], "relaxed_in": "r²SCAN+rVV10", "starting_structure": "a measured one from the Crystallography Open Database"}, "ground_state": {"method": "r²SCAN+rVV10", "program": "dft", "energy_above_hull_meV_per_atom": 269, "magnetic_order": "none"}, "notes_on_the_results": {"notes": ["Without the coupling, neither edge is a threefold level that lies clear of the other bands, so no split-off energy is given.", "Spins at the valence edge: the band's two branches lie within 1 meV of each other. Near Γ they have no splitting that is linear in k, or one with a coefficient under 0.05 eV Å.", "Spins at the conduction edge: the band's two branches lie within 1 meV of each other. Near Γ they have no splitting that is linear in k, or one with a coefficient under 0.05 eV Å.", "The remaining notes are on the crystal's structure and ground state.", "Its volume ends 5% smaller than in the measured structure from which it began. The calculation leaves out thermal and zero-point expansion."]}, "run_times": {"this_property": ["r²SCAN single point (44 atoms, 24 k-points): 19 s on 4 vCPUs (AMD EPYC).", "r²SCAN single point (44 atoms, 90 k-points): 15 s on 16 vCPUs (AMD EPYC).", "r²SCAN single point with band energies, 2 runs (44 atoms, 24 k-points): 9 s (bands at 5 k-points) and 25 s (bands at 75 k-points) on 16 vCPUs (AMD EPYC).", "r²SCAN+SOC single point with band energies (44 atoms, 24 k-points, with a search for the band edges over many further k-points): 86 s on 16 vCPUs (AMD EPYC).", "Together these used 37 vCPU-minutes."]}}